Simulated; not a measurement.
{"formula": "TlInP2Se6", "space_group": "P-1", "property": "relaxed structure and ground state", "method": {"name": "r²SCANh", "program": "dft", "in_general": "The crystal is relaxed with density functional theory in a plane-wave PAW code, using r²SCANh, a hybrid of r²SCAN with a tenth of exact exchange, with spin. DFT starts from a learned potential's guess (PET-MAD or PET-OMat) where that lies near the starting structure, and from the starting structure too where the guess goes far. A few collinear magnetic orders are tried wherever a moment survives, and the relaxation keeps the starting symmetry unless such an order lowers it. All this is at 0 K, for perfectly ordered crystals, without zero-point energy, spin–orbit coupling, a Hubbard U or long-range dispersion forces. Here r²SCAN relaxes each crystal first and searches its magnetic orders. r²SCANh then relaxes it again on a coarser k-mesh, and its energy is corrected to the usual mesh by the change that r²SCAN shows between the two. That leaves an error of about 2 meV per atom in an insulator, and up to 20 in a metal. Where both functionals give a crystal no moments and a gap of over 0.15 eV, and r²SCAN shows that the coarser mesh displaces its structure, that is corrected in the same way.", "caveats": ["Spin–orbit coupling, which is left out, may narrow this gap. In our tests on 202 insulators with thallium, pooled over methods from PBE and r²SCAN to hybrids and G₀W₀, it took 0.15 eV off the gap in the median, and up to 1.0."]}, "values": {"volume_Å3_per_atom": 28.2, "density_g_per_cm3": 5.03, "formation_energy_eV_per_atom": -0.402, "band_gap_eV": 2.39, "least_direct_gap_eV": 2.51, "magnetic_order": "none"}, "structure": {"cell": {"a": 6.516, "b": 7.843, "c": 12.26, "alpha": 101.67, "beta": 93.59, "gamma": 111.6}, "sites": [["Tl", "2i", 0.177, 0.3149, 0.0368], ["In", "2i", 0.2924, 0.0708, 0.5912], ["P", "2i", 0.0812, 0.6686, 0.2942], ["P", "2i", 0.1995, 0.9479, 0.2465], ["Se", "2i", 0.0408, 0.2722, 0.5408], ["Se", "2i", 0.0919, 0.9784, 0.7699], ["Se", "2i", 0.1786, 0.5372, 0.8331], ["Se", "2i", 0.3256, 0.9184, 0.0907], ["Se", "2i", 0.3705, 0.5934, 0.313], ["Se", "2i", 0.4624, 0.1473, 0.3897]], "relaxed_in": "r²SCANh", "starting_structure": "a measured one from the Crystallography Open Database", "before_relaxation": {"space_group": "P-1", "cell": {"a": 6.431, "b": 7.5, "c": 12.124, "alpha": 100.55, "beta": 93.74, "gamma": 113.45}, "sites": [["Tl", "2i", 0.1888, 0.3281, 0.0387], ["In", "2i", 0.2938, 0.0696, 0.5937], ["P", "2i", 0.066, 0.6531, 0.2967], ["P", "2i", 0.1999, 0.946, 0.2467], ["Se", "2i", 0.0563, 0.285, 0.5373], ["Se", "2i", 0.0946, 0.9807, 0.7765], ["Se", "2i", 0.2043, 0.5604, 0.8306], ["Se", "2i", 0.329, 0.9095, 0.0897], ["Se", "2i", 0.3573, 0.5744, 0.3171], ["Se", "2i", 0.4689, 0.1586, 0.39]]}}, "measured": ["Measured at 175 K: a = 6.431 Å, b = 7.500 Å, c = 12.124 Å, α = 100.55°, β = 93.74° and γ = 113.45° (McGuire et al., Chemistry of Materials, 2005; COD 4000513). The relaxed volume is 8.2% larger. In the measured cell, the relaxed fractional coordinates put every atom within 0.20 Å of its measured place."], "notes_on_the_results": {"notes": ["Relaxed TlInP₂Se₆: space group P-1, 20 atoms in the primitive cell, 28.20 Å³ per atom, 5.03 g/cm³", "Neighbours: Tl has 7 Se at 3.21 to 3.74 Å [1 more Se at 4.04 Å]. In has 6 Se at 2.70 to 2.85 Å [InSe₆ octahedron, angles 83 to 102°]. P1 and P2 have 3 Se at 2.13 to 2.24 Å and 1 P at 2.25 Å. Se1 and Se6 have 1 P at 2.24 Å and 2 In at 2.77 to 2.85 Å. Se2 has 1 P at 2.19 Å, 1 In at 2.71 Å (P–Se–In 103°) and 2 Tl at 3.63 and 3.71 Å. Se3 has 1 P at 2.13 Å and 2 Tl at 3.31 and 3.32 Å. Se4 has 1 P at 2.13 Å and 2 Tl at 3.21 and 3.74 Å. Se5 has 1 P at 2.18 Å, 1 In at 2.70 Å (P–Se–In 103°) and 1 Tl at 3.50 Å. The shortest Tl–P distance is 3.83 Å and In–In 3.94 Å.", "DFT ends in this structure both from the starting structure and from a learned potential's guess. Those two relaxations were in r²SCAN, from whose result r²SCANh went on.", "Formation energy: −0.402 eV per atom, from hcp Tl (space group P6_3/mmc), tetragonal In (space group I4/mmm), black P (space group Cmce; measured enthalpies usually start from red P or else from white P, which lies higher) and trigonal Se (space group P3_121).", "Magnetism: no moments.", "r²SCAN had relaxed the crystal to 28.25 Å³ per atom.", "Band gap (r²SCANh): 2.39 eV, indirect, from a point near k = (0.41, −0.34, 0.5) to a point near k = (0, 0.07, −0.33). The least direct gap is 2.51 eV, at a point near k = (−0.46, 0.34, 0.41). Spin–orbit coupling, which is left out, may narrow this gap. In our tests on 202 insulators with thallium, pooled over methods from PBE and r²SCAN to hybrids and G₀W₀, it took 0.15 eV off the gap in the median, and up to 1.0. On this structure r²SCAN's gap is 1.86 eV, and its least direct gap is 1.97 eV. Here k is in the reciprocal axes of the conventional cell."]}, "run_times": {"this_calculation": ["r²SCAN single point, 3 runs (20 atoms): from 12 s to 17 s (both of those: 18 k-points, spin-polarised) on 16 vCPUs (AMD EPYC), summing to 43 s.", "r²SCAN single point (20 atoms, 18 k-points): 20 s on 4 vCPUs (AMD EPYC).", "r²SCAN relaxation, 3 runs (20 atoms): from 23 s (18 k-points, 8 steps) to 44 s (84 k-points, 2 steps) on 16 vCPUs, summing to 91 s.", "r²SCANh relaxation (20 atoms, 18 k-points, 6 steps): 83 s on 32 vCPUs (AMD EPYC).", "r²SCAN single point with band energies, 3 runs (20 atoms, 18 k-points): from 13 s (bands at 45 k-points) to 26 s (bands at 110 k-points) on 16 vCPUs (AMD EPYC), summing to 58 s.", "r²SCANh single point with band energies (20 atoms, 18 k-points, bands at 8 k-points): 38 s on 32 vCPUs (AMD EPYC).", "Together these used 2.0 vCPU-hours."]}}